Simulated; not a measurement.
{"material": "amorphous Ge₄₉S₃₇Se₁₄", "nominal_atomic_percent": {"Ge": 49.0, "S": 37.0, "Se": 14.0}, "how_its_cells_were_made": "A learned potential (a NEP) cooled 6 melts of about 100 atoms (starting temperature 1200 K) at 0.7 K/ps, under 0.3 GPa, and another, PET-MAD, annealed them. VASP, in r²SCAN+rVV10 without spin, then relaxed each glass's atoms and volume at 0 K. The melts were cooled under a load, which was chosen to bring six trial glasses near their measured densities. So fast a quench leaves more disorder than a real glass has, and the composition may really crystallise or unmix.", "cell": "Number 6 of 6. One cell's values scatter about the glass's.", "atoms_in_the_cell": {"Ge": 49, "S": 37, "Se": 14}, "structure": {"method": "A learned potential's quench, last relaxed in r²SCAN+rVV10 by our DFT code.", "cubic_cell_side_angstrom": 13.444, "positions_angstrom": {"Ge": [[2.23, 3.08, 8.95], [9.25, 7.1, 2.57], [4.57, 13.38, 3.94], [6.84, 2.4, 9.26], [2.53, 0.77, 5.36], [1.35, 6.17, 6.62], [3.14, 13.03, 8.14], [1.51, 7.63, 8.8], [4.55, 0.69, 11.57], [6.98, 0.0, 4.5], [5.92, 7.84, 3.22], [11.93, 1.94, 1.47], [8.73, 5.92, 10.12], [9.74, 8.75, 12.94], [4.75, 8.84, 8.39], [1.05, 4.4, 2.91], [8.57, 1.71, 11.68], [12.55, 10.49, 0.99], [10.75, 12.37, 7.12], [2.45, 10.88, 9.57], [6.23, 12.37, 12.23], [10.74, 5.98, 5.83], [6.8, 11.8, 7.53], [0.76, 3.83, 12.15], [3.54, 10.98, 1.24], [11.38, 5.08, 0.92], [0.63, 9.48, 10.87], [10.99, 1.88, 12.66], [1.03, 13.29, 13.27], [12.22, 4.2, 8.92], [13.4, 6.5, 1.6], [12.07, 10.1, 9.43], [7.44, 11.77, 10.01], [0.24, 2.43, 6.05], [13.02, 7.3, 11.64], [2.76, 3.17, 4.42], [13.44, 10.45, 6.07], [4.43, 7.05, 1.35], [10.54, 7.77, 7.53], [2.54, 8.86, 4.31], [12.32, 13.15, 4.19], [11.28, 11.94, 11.0], [8.04, 4.48, 7.31], [9.53, 10.04, 7.9], [6.71, 1.51, 1.46], [5.15, 3.06, 12.31], [6.57, 10.29, 2.66], [3.36, 4.84, 1.91], [3.44, 8.17, 11.61]], "S": [[0.29, 1.91, 8.23], [1.37, 6.74, 4.45], [4.68, 4.01, 3.51], [11.33, 11.27, 4.99], [3.69, 6.95, 9.53], [0.87, 4.94, 9.77], [2.38, 0.3, 11.38], [4.98, 0.51, 9.36], [12.04, 8.3, 0.15], [10.77, 3.53, 2.47], [0.63, 2.51, 1.33], [7.58, 6.49, 3.88], [2.49, 9.47, 7.62], [7.61, 9.93, 6.62], [9.4, 4.23, 5.54], [11.01, 6.55, 9.36], [11.38, 13.35, 2.18], [8.02, 11.79, 3.4], [4.46, 11.12, 3.48], [3.3, 3.6, 13.39], [9.32, 6.01, 0.61], [9.07, 3.71, 9.19], [4.68, 0.65, 1.71], [7.86, 0.11, 6.56], [12.74, 4.89, 6.55], [2.82, 8.68, 1.73], [4.7, 11.73, 6.86], [7.87, 0.08, 13.44], [6.32, 3.17, 7.07], [12.95, 11.8, 8.06], [12.66, 8.42, 6.93], [1.15, 6.07, 12.98], [11.59, 4.09, 12.21], [0.79, 10.87, 12.84], [4.49, 10.18, 10.5], [6.81, 3.43, 0.35], [5.24, 7.08, 12.75]], "Se": [[11.49, 1.39, 5.58], [5.57, 4.24, 10.37], [7.94, 1.89, 3.41], [12.65, 0.55, 11.45], [5.91, 10.39, 0.22], [10.45, 11.32, 13.15], [9.4, 13.33, 10.06], [7.59, 6.66, 7.97], [2.92, 4.28, 6.69], [9.16, 9.34, 1.89], [11.32, 7.04, 3.75], [4.66, 7.84, 5.17], [1.18, 12.82, 3.78], [8.46, 9.65, 10.12]]}}, "density": {"method": "The volume that VASP's r²SCAN+rVV10 gave after the learned potential's quench.", "known_error": "It was about 4% under the measured density in 32 chalcogenide glasses and films.", "g_per_cm3": 4.0}, "thermal_conductivity": {"method": "Calculated by the harmonic theory of Allen and Feldman, in r²SCAN+rVV10 without spin, by our plane-wave PAW DFT code. That relaxed the cell's atoms again at its volume, to 0.003 eV/Å, and found its force constants by perturbation theory, at 300 eV and Γ. They were interpolated to 4×4×4 wavevectors. The long-ranged forces of the Born charges are left out in this cell, where the filled and empty levels at that k-point, which may be a defect's, lie within 0.5 eV, and the levels there are smeared by 0.05 eV. A mode's diffusivity sums its couplings to the others by the heat flux, and we gave that sum's delta function a Gaussian's standard deviation of 0.53 meV, which is four spacings of the lower half of the modes. The modes have Bose–Einstein statistics, and the structure is frozen at every temperature. Anharmonicity, the long free paths of sound waves, any electrons' heat and a film's interfaces are left out.", "known_error": "It usually reads low, and it failed its check on changes. For about 35 chalcogenide glasses and films at room temperature, it gave a median of about 0.75 of the measured value, and 0.6 to 1.15 for eight in ten. Most bulk selenides read about 0.7, as did Ge₂Sb₂Te₅, the best-measured film, while one laboratory's films and two Te-rich glasses mostly read high. It followed the changes among bulk Ge–Ga–Se glasses, but among like tellurides it did worse than assuming none. Other temperatures are unchecked, and many such glasses soften or crystallise below 600 K.", "at_300_k_w_per_m_k": 0.238, "along_x_y_and_z_at_300_k_w_per_m_k": [0.221, 0.252, 0.24], "by_temperature_w_per_m_k": {"100 K": 0.2, "150 K": 0.221, "200 K": 0.23, "250 K": 0.235, "300 K": 0.238, "400 K": 0.241, "500 K": 0.242, "600 K": 0.243}}, "run_times": ["r²SCAN+rVV10 relaxation, perturbation theory and Allen–Feldman sums in our DFT code (100 atoms): 572 s on 16 vCPUs (AMD EPYC)."]}